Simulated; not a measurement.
{"material": "amorphous AlN", "defect": "interstitial Ag", "method": "These results are calculated by density functional theory, in the hybrid HSE06 unless a key names another functional. The film is modelled by 6 periodic cells, with no surface, which were chosen from 12 for a low energy and a wide gap. First the learned potential PET-MAD-S 1.6 quenched them from the melt at about 100 K/ps, with springs to keep hot anions from pairing. r²SCAN then aged each by keeping whichever of over 100 local disturbances lowered it, and r²SCAN+rVV10 relaxed it to zero stress. Plain r²SCAN then relaxed its atoms once more. Each site is a random hollow of a cell. The film only relaxes about the defect, and isn't melted or annealed with it, so an impurity that was there during growth may be bonded otherwise. The search can move the defect by a bond or more, and to another place at each charge. Our plane-wave PAW DFT code relaxed each charge at fixed volume and spin, first in r²SCAN (500 eV) from distorted starts and from the neighbouring charges' structures, and then in HSE06 (450 eV) from the best of those, at the k-point (¼, ¼, ¼), with Γ too for the band edges. Spin–orbit coupling and zero-point motion are left out. Charged cells have Kumagai and Oba's correction, and vertical levels that of Gake et al., both in our own code, with the film's dielectric constants from perturbation theory in r²SCAN, at Γ in one to three of its cells. A carrier that is trapped away from the defect gets a point charge of its own, even in a neutral cell. With a distant carrier the correction is rough, and can be off by more than the error stated below.", "known_error": "In our tests, mostly on vacancies, H and main-group guests in oxides and nitrides, a site's thermodynamic level in HSE06 moved by 0.05 eV in VASP at the same structures (root mean square), by 0.2 in a cell four times as large, and by 0.2 with 60% more starts, which moved a mean of six sites by 0.1. Most hardly moved, and a few by 1 eV or more. Those starts moved HSE06's vertical levels by 0.4 eV, and formation energies in both HSE06 and r²SCAN by 0.2, apart from two sites in Si₃N₄. Where we compared them, HSE06's gaps of such cells lay from about 1.5 eV under measured ones (SiO₂ and AlN) to about 1 over (Nb₂O₅), so whether a level near an edge is in a real film's gap isn't settled.", "check_against_measurements": "We found no measured level of an identified defect in an amorphous nitride. In HSE06, eleven vertical levels in amorphous oxides were 0.9 eV from measured absorption, photoemission and detrapping energies (root mean square), which misses our bar of 0.6, though an absorption also has the attraction that these leave out. The error in a change was 1.2 eV, against 2.1 for predicting none. HSE06's thermodynamic levels in two silicate glasses failed against redox potentials in melts: under 80% of pairs were in order, and changes were worse than predicting none. A melt compensates each charge and these cells don't, and the errors follow the defect's charge, by about 1 eV for each unit.", "definitions": "A level is the Fermi level at which two relaxed charges are equal in energy, whatever barrier lies between them. A vertical level keeps the atoms of its first charge, and has no attraction between electron and hole. Each method's edges are its own highest filled and lowest empty levels of the same cell with nothing added. They can be tail states, and they and the film's own traps can lie on the miscoordinated atoms that a fast quench leaves. U is the level at which a charge gains an electron less that at which it loses one. It is given only at sites where every carrier is on or beside the defect, and the spin on the Ag changes in both steps with no bond between anions made or broken, so its mean needn't be the difference of the mean levels. A carrier counts as spread if under about half of it lies in a sphere of 15 atoms' volume. So small a cell can't hold a shallow, hydrogen-like state. A state with no unpaired electron is spin-restricted. Each method has its own state of each charge, which is the lowest that it found, except that one with a spread carrier has to be 0.7 eV lower to count, and one with a carrier trapped elsewhere 0.5 eV. Charges that weren't tried can be lower, as the film itself can trap further carriers. A bond is any contact within 0.45 Å of the covalent radii's sum that no third atom bridges at over 80°. But two cations, or two anions, that have two N or O neighbours in common count as bonded only if they share a filled orbital near the gap. Formation energies have the Fermi level at the method's own valence edge, and exchange atoms with fcc Ag. They leave out what the glass itself gained, where undoing the defect shows a gain. If the Ag held all the change, its formal valence would be the charge. An atom's spin or share is that in its Voronoi cell. Where a state lists contacts between the film's cations, two that have an N or O neighbour in common appear only if they share a filled orbital near the gap. A real bond can be missing from that list.", "charges_tried": ["+3", "+2", "+1", "0", "−1"], "site": "2 of 6", "place_angstrom": [4.68, 3.37, 3.76], "the_host_cells_atoms_by_number_of_bonds_in_r2scan": {"Al": {"4": 53, "5": 1}, "N": {"3": 3, "4": 47, "5": 4}}, "structure_before_relaxing_made_from_the_r2scan_host": {"lattice_angstrom": [[10.742, 0.172, 0.075], [0.171, 10.471, 0.019], [0.075, 0.019, 10.5]], "positions_angstrom": {"Al1": [9.69, 9.72, 7.01], "Al2": [7.96, 9.55, 8.85], "Al3": [1.44, 8.72, 1.85], "Al4": [10.16, 3.33, 4.6], "Al5": [1.28, 1.57, 2.38], "Al6": [2.78, 4.2, 3.59], "Al7": [6.83, 9.28, 5.99], "Al8": [10.4, 0.65, 5.07], "Al9": [3.72, 4.51, 6.25], "Al10": [6.94, 7.58, 0.32], "Al11": [4.84, 2.05, 5.24], "Al12": [8.0, 5.12, 9.97], "Al13": [9.15, 7.67, 5.15], "Al14": [3.3, 7.26, 6.69], "Al15": [6.4, 3.87, 7.47], "Al16": [8.23, 5.8, 2.76], "Al17": [6.17, 9.57, 2.76], "Al18": [10.28, 2.61, 10.4], "Al19": [5.05, 0.64, 0.09], "Al20": [1.23, 2.84, 7.43], "Al21": [0.98, 8.17, 5.29], "Al22": [10.29, 7.04, 7.98], "Al23": [7.89, 0.33, 0.85], "Al24": [9.66, 4.16, 7.92], "Al25": [7.35, 6.65, 7.87], "Al26": [6.03, 6.6, 5.17], "Al27": [0.75, 3.98, 2.06], "Al28": [9.0, 8.18, 1.91], "Al29": [2.38, 1.64, 5.2], "Al30": [8.74, 3.0, 1.98], "Al31": [2.7, 0.1, 10.37], "Al32": [10.61, 9.78, 9.91], "Al33": [7.98, 2.14, 9.49], "Al34": [5.94, 2.25, 2.35], "Al35": [1.61, 10.34, 7.5], "Al36": [5.25, 5.43, 2.08], "Al37": [3.67, 3.27, 0.72], "Al38": [10.5, 6.81, 0.25], "Al39": [5.08, 8.67, 8.66], "Al40": [6.81, 4.18, 4.36], "Al41": [0.39, 6.34, 3.15], "Al42": [6.09, 0.75, 7.74], "Al43": [3.8, 10.45, 2.84], "Al44": [4.26, 8.19, 0.99], "Al45": [1.86, 4.78, 9.13], "Al46": [0.87, 5.23, 5.67], "Al47": [8.82, 1.64, 6.78], "Al48": [7.56, 1.15, 4.05], "Al49": [3.49, 7.35, 3.75], "Al50": [4.03, 9.53, 5.79], "Al51": [2.53, 5.95, 1.22], "Al52": [3.65, 2.29, 8.17], "Al53": [4.74, 5.85, 9.6], "Al54": [2.29, 7.85, 9.4], "N55": [0.79, 4.61, 3.87], "N56": [3.53, 5.72, 2.81], "N57": [0.39, 3.41, 9.02], "N58": [9.34, 7.14, 3.39], "N59": [7.48, 7.48, 6.11], "N60": [5.32, 9.75, 7.14], "N61": [4.55, 7.74, 5.32], "N62": [1.57, 7.81, 3.53], "N63": [0.93, 6.51, 9.1], "N64": [2.83, 3.93, 7.79], "N65": [2.39, 3.09, 2.1], "N66": [3.68, 1.76, 9.99], "N67": [10.7, 3.88, 6.39], "N68": [8.13, 2.98, 7.82], "N69": [7.93, 10.48, 7.16], "N70": [1.64, 9.71, 9.27], "N71": [3.88, 7.24, 8.48], "N72": [10.51, 8.65, 0.97], "N73": [5.34, 3.69, 1.46], "N74": [2.52, 7.71, 0.72], "N75": [2.37, 1.4, 7.1], "N76": [3.26, 4.91, 10.36], "N77": [5.11, 0.66, 1.93], "N78": [10.51, 0.79, 7.04], "N79": [9.68, 8.77, 8.57], "N80": [5.3, 2.29, 7.2], "N81": [2.29, 8.91, 6.43], "N82": [6.5, 5.85, 3.45], "N83": [7.02, 9.94, 4.32], "N84": [5.84, 4.86, 5.97], "N85": [10.11, 9.33, 5.25], "N86": [6.37, 5.2, 8.84], "N87": [0.86, 1.57, 4.19], "N88": [4.47, 8.69, 2.73], "N89": [8.46, 3.47, 0.13], "N90": [6.22, 2.47, 4.19], "N91": [2.58, 5.88, 5.79], "N92": [8.96, 5.8, 8.41], "N93": [6.87, 8.1, 9.02], "N94": [9.37, 0.86, 10.11], "N95": [3.4, 3.2, 4.99], "N96": [10.62, 6.93, 6.13], "N97": [10.56, 2.64, 1.69], "N98": [3.75, 0.51, 4.64], "N99": [8.46, 6.46, 0.81], "N100": [8.97, 1.82, 4.99], "N101": [5.36, 6.72, 0.66], "N102": [0.66, 5.66, 1.41], "N103": [6.74, 0.72, 9.64], "N104": [7.73, 1.5, 2.19], "N105": [7.48, 9.09, 1.38], "N106": [2.2, 10.48, 1.74], "N107": [8.65, 4.13, 3.47], "N108": [4.48, 9.54, 10.19], "Ag109": [4.68, 3.37, 3.76]}}, "gap_in_hse06_ev": 3.49, "gap_in_r2scan_ev": 2.74, "levels": [{"charges": "+3/+2", "above_valence_edge_in_hse06_ev": 0.32, "below_conduction_edge_in_hse06_ev": 3.17, "above_valence_edge_in_r2scan_ev": -0.04}, {"charges": "+2/+1", "above_valence_edge_in_hse06_ev": 0.78, "below_conduction_edge_in_hse06_ev": 2.71, "above_valence_edge_in_r2scan_ev": 0.36}, {"charges": "+1/0", "above_valence_edge_in_hse06_ev": 3.18, "below_conduction_edge_in_hse06_ev": 0.31, "above_valence_edge_in_r2scan_ev": 2.52, "notes_on_hse06": ["Here a carrier lies mainly on the film's atoms beyond the defect's first neighbours at charge 0, in a trap that the film has anyway or that the defect made."]}, {"charges": "0/−1", "above_valence_edge_in_hse06_ev": 3.52, "below_conduction_edge_in_hse06_ev": -0.03, "above_valence_edge_in_r2scan_ev": 3.02, "notes_on_hse06": ["Here it lies above the conduction edge, so charge −1 is at best metastable.", "Here a carrier lies mainly on the film's atoms beyond the defect's first neighbours at charge 0 and −1, in a trap that the film has anyway or that the defect made."]}], "vertical_levels": [{"from_charge": "+3", "to_charge": "+2", "above_valence_edge_in_hse06_ev": 1.1, "below_conduction_edge_in_hse06_ev": 2.39}, {"from_charge": "+2", "to_charge": "+3", "above_valence_edge_in_hse06_ev": -0.54, "below_conduction_edge_in_hse06_ev": 4.03, "notes_on_hse06": ["Here it lies within the valence band."]}, {"from_charge": "+2", "to_charge": "+1", "above_valence_edge_in_hse06_ev": 1.76, "below_conduction_edge_in_hse06_ev": 1.73}, {"from_charge": "+1", "to_charge": "+2", "above_valence_edge_in_hse06_ev": -0.08, "below_conduction_edge_in_hse06_ev": 3.57, "notes_on_hse06": ["Here it lies within the valence band."]}], "u_by_charge_in_hse06_ev": {"+2": 0.46}, "states_in_hse06": [{"charge": "+3", "unpaired_electrons": 0, "carriers": "on or beside the defect", "lowest_of_the_charges_tried_at_fermi_levels": "below 0.32 eV", "formation_energy_in_r2scan_ev": 2.21, "correction_included_in_hse06_ev": 2.48, "bonds_of_the_added_Ag": "N at 2.04, N at 2.05, N at 2.08, N at 2.18, Al at 2.53 Å", "other_minima": [{"uncorrected_energy_over_this_in_hse06_ev": 0.18, "unpaired_electrons": 0}, {"uncorrected_energy_over_this_in_hse06_ev": 0.19, "unpaired_electrons": 2, "carriers": "some trapped elsewhere in the film"}], "unpaired_electrons_tried_in_either_method": [0, 2], "starts": {"HSE06": 3, "r²SCAN": 18}, "largest_force_ev_per_angstrom": 0.009, "relaxed_positions_of_atoms_that_moved_over_0.15_angstrom": {"Al6": [2.62, 4.84, 4.18], "Al9": [3.93, 4.5, 6.35], "Al11": [4.88, 1.9, 5.35], "Al20": [0.75, 2.37, 7.39], "Al27": [0.86, 4.01, 2.18], "Al34": [6.16, 2.16, 2.13], "Al37": [3.59, 3.23, 0.53], "Al46": [0.75, 5.23, 5.82], "Al49": [3.53, 7.49, 3.67], "Al53": [4.66, 5.77, 9.5], "N64": [3.28, 4.09, 7.97], "N90": [6.08, 2.54, 4.05], "Ag109": [4.18, 3.13, 3.16]}}, {"charge": "+2", "unpaired_electrons": 1, "carriers": "on or beside the defect", "lowest_of_the_charges_tried_at_fermi_levels": "above 0.32 eV and below 0.78 eV", "formation_energy_in_r2scan_ev": 2.16, "correction_included_in_hse06_ev": 1.34, "bonds_of_the_added_Ag": "N at 2.10, N at 2.11, N at 2.19, N at 2.38, Al at 2.49 Å", "atoms_with_most_spin": [{"atom": "Ag109", "spin": 0.28}, {"atom": "N65", "spin": 0.25, "from_the_added_atom_angstrom": 2.1, "bonds": "Al at 1.85, Al at 1.88, Al at 1.90, Ag at 2.10 Å"}, {"atom": "N73", "spin": 0.24, "from_the_added_atom_angstrom": 2.2, "bonds": "Al at 1.86, Al at 1.94, Al at 1.94, Ag at 2.19 Å"}], "unpaired_electrons_tried_in_either_method": [1], "starts": {"HSE06": 1, "r²SCAN": 12}, "largest_force_ev_per_angstrom": 0.013, "relaxed_positions_of_atoms_that_moved_over_0.15_angstrom": {"Al6": [2.65, 4.83, 4.17], "Al9": [3.82, 4.47, 6.41], "Al34": [6.13, 2.19, 2.19], "Al37": [3.64, 3.25, 0.52], "Al46": [0.75, 5.26, 5.78], "Al49": [3.53, 7.5, 3.67], "N65": [2.38, 3.0, 1.89], "Ag109": [4.08, 3.08, 3.12]}}, {"charge": "+1", "unpaired_electrons": 0, "carriers": "on or beside the defect", "lowest_of_the_charges_tried_at_fermi_levels": "above 0.78 eV and below 3.18 eV", "formation_energy_in_r2scan_ev": 2.52, "correction_included_in_hse06_ev": 0.47, "bonds_of_the_added_Ag": "N at 2.08, N at 2.16, N at 2.43, Al at 2.49, Al at 2.51, Al at 2.82 Å", "unpaired_electrons_tried_in_either_method": [0, 2], "starts": {"HSE06": 1, "r²SCAN": 11}, "largest_force_ev_per_angstrom": 0.013, "relaxed_positions_of_atoms_that_moved_over_0.15_angstrom": {"Al6": [2.69, 4.78, 4.16], "Al9": [3.82, 4.47, 6.41], "Al37": [3.68, 3.26, 0.49], "N65": [2.21, 2.96, 1.59], "Ag109": [3.73, 2.8, 3.01]}}, {"charge": "0", "unpaired_electrons": 1, "carriers": "some trapped elsewhere in the film", "lowest_of_the_charges_tried_at_fermi_levels": "above 3.18 eV", "formation_energy_in_r2scan_ev": 5.04, "bonds_of_the_added_Ag": "N at 2.08, N at 2.17, N at 2.42, Al at 2.49, Al at 2.52, Al at 2.79 Å", "shortest_new_or_shortened_unbridged_contacts_between_the_films_cations": ["Al2–Al23 at 2.64 Å"], "atoms_with_most_spin": [{"atom": "Al2", "spin": 0.3, "from_the_added_atom_angstrom": 7.2, "bonds": "N at 1.84, N at 1.91, N at 1.98, N at 2.27, Al at 2.63 Å"}, {"atom": "Al23", "spin": 0.17, "from_the_added_atom_angstrom": 5.4, "bonds": "N at 1.87, N at 1.93, N at 2.01, N at 2.12, Al at 2.63 Å"}], "unpaired_electrons_tried_in_either_method": [1], "starts": {"HSE06": 2, "r²SCAN": 12}, "largest_force_ev_per_angstrom": 0.025, "relaxed_positions_of_atoms_that_moved_over_0.15_angstrom": {"Al6": [2.7, 4.76, 4.14], "Al9": [3.84, 4.46, 6.4], "Al23": [7.94, 0.21, 0.74], "Al34": [6.06, 2.21, 2.25], "Al37": [3.67, 3.27, 0.49], "N65": [2.21, 2.98, 1.61], "N94": [9.48, 0.99, 10.09], "N105": [7.41, 9.05, 1.51], "Ag109": [3.75, 2.77, 3.0]}}, {"charge": "−1", "unpaired_electrons": 0, "carriers": "some trapped elsewhere in the film", "formation_energy_in_r2scan_ev": 8.06, "correction_included_in_hse06_ev": 0.09, "bonds_of_the_added_Ag": "N at 2.09, N at 2.18, N at 2.42, Al at 2.49, Al at 2.53, Al at 2.76 Å", "shortest_new_or_shortened_unbridged_contacts_between_the_films_cations": ["Al2–Al23 at 2.53 Å"], "trapped_pairs": [{"what": "a pair of electrons", "mainly_on": [{"atom": "Al2", "share": 0.25, "from_the_added_atom_angstrom": 7.3, "bonds": "N at 1.85, N at 1.89, N at 2.05, Al at 2.53 Å"}, {"atom": "Al23", "share": 0.16, "from_the_added_atom_angstrom": 5.4, "bonds": "N at 1.96, N at 1.99, N at 2.12, N at 2.12, Al at 2.53 Å"}]}], "unpaired_electrons_tried_in_either_method": [0], "starts": {"HSE06": 2, "r²SCAN": 12}, "largest_force_ev_per_angstrom": 0.047, "relaxed_positions_of_atoms_that_moved_over_0.15_angstrom": {"Al2": [8.14, 9.34, 8.98], "Al6": [2.71, 4.74, 4.13], "Al9": [3.85, 4.45, 6.39], "Al23": [7.91, 0.13, 0.64], "Al34": [6.07, 2.21, 2.22], "Al37": [3.66, 3.28, 0.5], "N65": [2.22, 3.01, 1.64], "N79": [9.84, 8.72, 8.44], "N83": [6.92, 10.03, 4.44], "N94": [9.53, 1.09, 10.05], "N103": [6.66, 0.99, 9.71], "N105": [7.34, 9.01, 1.61], "Ag109": [3.77, 2.74, 3.01]}}]}